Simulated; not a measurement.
{"formula": "NiSiF6", "space_group": "P-31c", "property": "relaxed structure and formation energy", "method": {"name": "r²SCAN+U (U = 2.4 eV on Ni)", "program": "dft", "known_error": "On oxides and halides with a U in our tests, it missed measured formation enthalpies by 0.03 eV per atom and volumes by 1% on average. Its competing phases and elements may have used any of our builds. Put on one zero, their energies agreed within 0.13 meV per atom in nine of ten, but about one magnetic run in fifty ended in another state."}, "notes": ["A learned potential took the relaxation's first steps, and DFT finished it. No distortion of lower symmetry was looked for, except any that an order of spins or orbitals brings, so the crystal may be unstable against one.", "The hull is built from a list of measured and predicted phases of these elements, in the same method. Most of those were relaxed by a learned potential and then loosely by DFT, which in a few left the potential's cell as it was.", "The energies of the metals with a U, and of O₂, F₂ and Cl₂, each have a shift that is fitted to measured formation enthalpies.", "In our tests on fluorides of Cr and Co, the method favoured the metal's higher valence by about 0.2 eV per metal atom, which bears on the energy above the hull.", "The formation energy is relative to Ni's fitted energy, diamond Si and F₂'s fitted energy.", "In our tests on five chlorides and bromides, the gap in r²SCAN with a U was up to 1.5 eV too narrow. We have tested no fluoride, whose gap may be several eV too narrow.", "r²SCAN+U can choose the wrong magnetic order, or give one to a crystal that really has none."], "caution": "Some of these results are doubtful; see the notes after them.", "values": {"formation_energy_eV_per_atom": -2.993, "energy_above_hull_meV_per_atom": 20, "band_gap_eV": 5.39, "gap_is_direct": false, "least_direct_gap_eV": 5.4, "density_g_per_cm3": 4.03, "volume_Å3_per_atom": 10.35, "magnetic_order": "antiferromagnetic", "kind_of_order_is_decided_in_this_method": false, "net_moment_μB_per_formula_unit": 0.0, "dimensions_of_bonding": 3, "is_polar": false, "nearest_neighbours_Å": {"Si–F": 1.7, "Ni–F": 2.02}, "neighbours": {"Ni": "6 F at 2.02 Å [NiF₆ octahedron, angles 85 to 99°]", "Si": "6 F at 1.70 Å [SiF₆ octahedron]", "F": "1 Si at 1.70 Å and 1 Ni at 2.02 Å (Si–F–Ni 138°)"}, "shortest_distances_of_other_pairs_Å": {"Ni–Si": 3.47}, "lowest_mixture_of_other_formulas": [{"formula": "SiF4", "space_group": "I-43m", "share_of_atoms": 0.625, "formation_energy_eV_per_atom": -3.397, "structure_is_from": "the Materials Project"}, {"formula": "NiF2", "space_group": "P4_2/mnm", "share_of_atoms": 0.375, "formation_energy_eV_per_atom": -2.309, "structure_is_from": "the Materials Project"}], "energy_above_that_mixture_meV_per_atom": -4}, "structure": {"cell": {"a": 4.681, "c": 8.726}, "sites": [["Ni", "2c", "1/3", "2/3", 0.25], ["Si", "2b", 0, 0, 0], ["F", "12i", 0.0107, 0.3009, 0.1121]], "relaxed_in": "r²SCAN+U (U = 2.4 eV on Ni)", "before_relaxation": {"source": "a calculated one from the Alexandria database", "space_group": "P-31c", "cell": {"a": 4.772, "c": 8.837}, "sites": [["Ni", "2c", "1/3", "2/3", 0.25], ["Si", "2b", 0, 0, 0], ["F", "12i", 0.0173, 0.3022, 0.112]]}}, "notes_on_the_results": {"notes": ["The lowest orders that were compared lie within 1 meV per magnetic atom of each other, so in this method the crystal would order only below about 10 K, if at all, unless other pairs of spins couple more strongly.", "Through its 6 F, Ni shares corners with 6 Si. Through its 6 F, Si shares corners with 6 Ni.", "The crystal lies 20 meV per atom above another structure of this formula, one built by analogy with a form of NiSnF₆, in space group R-3. That structure has a formation energy of −3.014 eV per atom and 10.7 Å³ per atom, and is listed with 8 atoms in its primitive cell. On its own mesh of k-points, that structure's gap is 5.2 eV in r²SCAN+U (a full calculation may find another magnetic order, and a gap that differs by about 1 eV).", "The magnetic order is undecided, since the lowest states are too close to rank with confidence.", "The gap depends on the order: in r²SCAN+U and on the same k-points, another state, with a net moment of 2.0 μB per formula unit, has a gap that is 0.17 eV narrower.", "Occupations of the d shells' natural orbitals, out of 1 for each spin, with U = 2.4 eV on Ni: Ni, majority 1.00 × 5 and minority 1.00 × 3, 0.08 × 2.", "The band gap is indirect, from a point near k = (0.48, 0.05, 0.2) to a point near k = (0.33, 0.33, 0.2). The least direct gap lies at a point near k = (0.44, 0.11, 0.22). Here k is in the reciprocal axes of the conventional cell."]}, "run_times": {"relaxation_and_ground_state": ["The learned potential PET-OMat, first guess at the structure, which DFT may not use (16 atoms): 9 s on 4 vCPUs (AMD EPYC).", "r²SCAN+U single point, 7 runs (16 atoms): from 6 s (75 k-points, light settings) to 13 s (75 k-points, spin-polarised, light settings) on 4 vCPUs (AMD EPYC), summing to 69 s.", "r²SCAN+U single point, 6 runs (spin-polarised): from 8 s (32 atoms, 54 k-points, light settings) to 13 s (32 atoms, 48 k-points, light settings) on 16 vCPUs (AMD EPYC), summing to 63 s.", "r²SCAN+U relaxation (16 atoms, 75 k-points, spin-polarised, 6 steps): 12 s on 16 vCPUs (AMD EPYC).", "r²SCAN+U single point with band energies, 2 runs (16 atoms, 320 k-points, spin-polarised): 13 s (bands at 31 k-points) and 16 s (bands at 69 k-points) on 16 vCPUs (AMD EPYC).", "Together these used 33 vCPU-minutes."]}}